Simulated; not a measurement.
{"formula": "Tl8S3I2", "space_group": "C2/m", "property": "electric field gradients and quadrupole couplings", "method": {"name": "r²SCAN+rVV10", "program": "dft", "known_error": "In our tests on 74 crystals, 83 quadrupole couplings of various elements lay typically 10% from the measured ones, and within 25% four times in five, though small ones can be far off."}, "notes": ["The gradients are for atoms at rest. Vzz is the tensor's principal value of largest size. A coupling is the size of eQVzz/h, for the isotope's tabulated quadrupole moment Q (Stone, IAEA, INDC(NDS)-0833, 2021). A site's number counts its element's sites in the structure's order.", "Spin–orbit coupling is left out, which can move the gradients at and beside Tl and I. In our tests it moved some heavy elements' by next to nothing, and Bi's in Bi₂Se₃ by over half.", "We haven't compared a gradient at Tl1, Tl2 and Tl3 with measurement, so the known error doesn't cover it.", "The remaining notes are on the crystal's structure and ground state.", "Without spin–orbit coupling, a narrow gap in r²SCAN+rVV10 of a compound of Sb, Te, Hg or Tl can be too wide as well as too narrow.", "With spin–orbit coupling a gap in r²SCAN+rVV10 is usually too narrow, so it needn't be nearer the real one than the gap without."], "caution": "Some of these results are doubtful; see the notes after them.", "values": {"sites": {"Tl1": {"Vzz_1e21_V_per_m2": -10.4, "asymmetry": 0.72}, "Tl2": {"Vzz_1e21_V_per_m2": 13.9, "asymmetry": 0.75}, "Tl3": {"Vzz_1e21_V_per_m2": 13.7, "asymmetry": 0.84}, "S1": {"Vzz_1e21_V_per_m2": 1.56, "asymmetry": 0.92, "isotope": "33S", "quadrupole_coupling_size_MHz": 2.61, "highest_NQR_line_MHz": 1.48}, "S2": {"Vzz_1e21_V_per_m2": -0.97, "asymmetry": 0.89, "isotope": "33S", "quadrupole_coupling_size_MHz": 1.62, "highest_NQR_line_MHz": 0.91}, "I": {"Vzz_1e21_V_per_m2": 14.8, "asymmetry": 0.32, "Vzz_axis": "at 27° to its shortest bond (to Tl)", "isotope": "127I", "quadrupole_coupling_size_MHz": 247, "highest_NQR_line_MHz": 72.6}}}, "structure": {"cell": {"a": 16.135, "b": 8.135, "c": 7.226, "beta": 106.59}, "sites": [["Tl", "4i", 0.1163, 0, 0.7485], ["Tl", "4i", 0.4121, 0, 0.2364], ["Tl", "8j", 0.099, 0.2711, 0.215], ["S", "2a", 0, 0, 0], ["S", "4h", 0, 0.2441, 0.5], ["I", "4i", 0.2472, 0, 0.4002]], "relaxed_in": "r²SCAN+rVV10", "starting_structure": "a calculated one from the Alexandria database"}, "ground_state": {"method": "r²SCAN+rVV10", "program": "dft", "energy_above_hull_meV_per_atom": 73, "magnetic_order": "none"}, "notes_on_the_results": {"notes": ["By Löwdin's projections, I's p orbital along the axis of Vzz holds 1.64 electrons, and the two across it 1.76 each on average. These counts move charge from anions to cations, so they compare only between sites with like neighbours, and to about 0.03 electron. In our tests an imbalance of under 0.2 electron followed the gradient poorly.", "Where the asymmetry is near 1, Vzz's sign and axis say little."]}, "run_times": {"this_property": ["r²SCAN+rVV10 single point with electric field gradients (13 atoms, 84 k-points): 12 s on 16 vCPUs (AMD EPYC).", "r²SCAN+rVV10 single point (13 atoms, 84 k-points): 24 s on 16 vCPUs (Intel Xeon).", "Together these used 9.6 vCPU-minutes."]}}